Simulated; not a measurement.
{"material": "amorphous SiO₂/largely crystalline HfO₂ with an oxide layer of 50% Ca and 50% Nb, at 3.6×10¹⁴ cations/cm²", "family": "thinner and thicker dipole layers between amorphous silica and largely crystalline hafnia", "design": {"dopant": "Ca", "codopant": "Nb", "share": 50, "cations": 4}, "added_cations_1e14_per_cm2": {"Ca": 1.81, "Nb": 1.81}, "method": "Learned potentials made this structure. NEP89 quenched the two films, and PET-MAD relaxed them, and then, with every mass set to 25 u, melted the middle of the stack at 5000 K, held it at 3200 K for 4.5 ps, cooled it to 1400 K in 9 ps and then to 100 K, and relaxed it. r²SCAN at 500 eV (PAW, Γ point, dipole correction) then relaxed it for up to 12 steps, towards 0.12 eV/Å. Atoms tagged 0 stayed where the potentials put them, and those tagged 2 moved as one body. The undoped stacks' and crystalline oxides' values were calculated beforehand in the DFT code, with the same PAW files. A threshold shift is the vacuum step of a blank, which is the same stack with a layer of HfO₂, less this stack's. The blank's layer has as many cations as this one. What HSE06 adds to the blank is taken from a blank with eight. No cell was tested for whether bonds still join the silica to the hafnia.", "check_against_measurements": "At this dose the method failed its check. With La, Al and Y, mean shifts from the blank were 0.165 V off, where predicting no shift gives 0.166, though the three came out in the measured order. From the stack with no layer, which wasn't the check's zero, they were 0.05 V off. The measured values were interpolated or scaled from other doses, and the other elements and quantities are unchecked at this one. No measured shift was compared for Ca. No measured shift was compared for Nb.", "limits": "There is no silicon channel, gate metal or fixed charge, and the layer was put at the interface by hand. The potentials have no explicit long-range electrostatics. PET-MAD's energies favour large dipoles more than r²SCAN's do, so it probably exaggerates differences between layers. The slab's free faces can set its gap. The melt's height is fixed by an assumed volume for each oxide, which the added thickness mostly repeats.", "note": "This is one small glass. Its step scatters from glass to glass by 0.6 to 1.2 V, depending on the layer, so only the mean of many is a prediction. A state's shares are as the DFT code divides it among the atoms, and another division would give other shares.", "zero_of_the_shifts": "The blank only adds HfO₂ to HfO₂, which should shift nothing, yet its vacuum step lies 0.21 ± 0.05 V from that of the stack with no layer, for an unknown cause. So the zero of these shifts is unsure by about that much, and those from the blank were mostly more negative than the measured ones.", "threshold_shift_of_all_cells_V": {"mean": -0.224, "standard_error": 0.067, "cells": 128, "mean_from_the_stack_with_no_layer": -0.011}, "r2SCAN": {"vacuum_step_hafnia_less_silica_eV": -2.293, "slab_gap_eV": 2.896, "highest_filled_state_shares": {"O": 0.95, "Si": 0.04, "Hf": 0.0, "Ca": 0.01, "Nb": 0.0}, "lowest_empty_state_shares": {"O": 0.42, "Si": 0.0, "Hf": 0.57, "Ca": 0.0, "Nb": 0.0}, "threshold_shift_V": 0.506, "largest_force_left_eV_per_angstrom": 0.363, "dopants": {"Ca": {"effective_coordination_number": 4.38, "oxygen_bond_angstrom": 2.3, "share_of_its_oxygens_on_Si": 0.78, "share_of_its_oxygens_on_Hf": 0.33}, "Nb": {"effective_coordination_number": 3.8, "oxygen_bond_angstrom": 1.871, "share_of_its_oxygens_on_Si": 0.44, "share_of_its_oxygens_on_Hf": 0.44}}, "Si_O_Si_bridges": 41, "oxygens_on_one_Si": 14, "O_O_bonds": 0}, "structure_from_the_learned_potentials": {"cell_angstrom": [10.5, 10.5, 28.0], "elements": "O O O O O Si Si O Si Si Si Si O O O O O O Si O O O Si O Si Si O Si Si O O O O O O Si O O O O Si O O O O Si Si Si O O O Si Si Si O O O O O O O Si O O O Si O O Si Si O O Hf O O O Hf Hf O O O O Hf O O Hf O O Hf O Hf O O O Hf O O O O O Hf Hf O O O O O O O Hf O O O O O O O Hf Hf Hf Hf O O O O O Hf O O Hf Hf O O Hf Hf O O Hf Hf O Hf Hf O O Ca O O Ca Nb Nb O O O O O", "tags": "00011101110100101100001110110011101000110001010010101100001001111000111112211211212111211122221112222112222221121112112221112222221211211211122111111111111", "positions_angstrom": [[0.65, 7.372, 8.665], [7.923, 1.244, 8.893], [8.606, 9.774, 5.88], [4.95, 4.773, 9.97], [3.092, 9.616, 10.114], [8.155, 6.383, 9.898], [7.054, 9.508, 6.323], [7.013, 6.012, 10.997], [8.202, 2.804, 9.276], [6.403, 6.346, 15.65], [3.577, 5.791, 7.255], [3.702, 8.521, 11.15], [9.646, 9.429, 8.188], [1.666, 3.479, 5.328], [8.82, 7.85, 10.127], [0.365, 2.667, 7.426], [0.669, 3.988, 11.821], [2.536, 8.247, 12.26], [6.63, 6.561, 7.058], [2.725, 1.775, 6.95], [2.504, 6.864, 6.656], [7.392, 6.573, 8.503], [3.643, 1.816, 13.314], [1.39, 0.349, 11.801], [6.18, 4.522, 11.003], [6.426, 0.661, 8.631], [5.669, 0.52, 10.013], [9.635, 4.178, 11.287], [10.016, 9.482, 6.62], [9.395, 3.806, 5.556], [9.477, 2.866, 10.278], [9.389, 5.36, 10.11], [5.033, 9.184, 11.786], [0.58, 0.2, 6.437], [6.673, 0.549, 12.54], [1.262, 1.297, 7.44], [8.175, 3.65, 7.869], [7.003, 2.709, 5.629], [7.01, 3.407, 10.18], [4.077, 7.218, 10.312], [0.353, 3.848, 6.28], [1.536, 0.612, 8.868], [5.041, 6.431, 7.347], [4.111, 1.163, 11.927], [3.737, 4.37, 6.51], [1.038, 6.227, 15.016], [5.783, 1.675, 5.939], [3.136, 2.977, 5.944], [8.738, 4.539, 12.537], [4.432, 2.27, 5.212], [4.849, 1.939, 14.367], [7.929, 3.869, 6.282], [3.645, 5.674, 10.113], [1.676, 10.37, 10.283], [6.676, 9.743, 7.896], [6.801, 7.912, 6.153], [5.627, 1.62, 7.573], [6.175, 0.134, 5.497], [5.927, 6.628, 14.18], [0.434, 5.36, 6.896], [0.163, 8.031, 6.203], [10.106, 8.409, 9.343], [0.499, 9.191, 10.44], [5.686, 4.13, 12.423], [9.96, 5.849, 15.004], [0.928, 6.899, 7.109], [2.892, 5.455, 8.687], [7.207, 5.324, 6.172], [5.415, 0.257, 11.568], [1.995, 4.488, 12.533], [2.79, 5.315, 11.423], [2.9, 3.249, 13.092], [1.456, 5.817, 18.554], [1.513, 0.168, 20.776], [10.258, 8.273, 22.786], [6.57, 7.249, 19.108], [8.525, 7.468, 18.014], [3.26, 1.584, 21.259], [4.932, 2.052, 16.842], [10.09, 1.59, 19.097], [6.762, 0.214, 22.73], [1.548, 6.066, 16.569], [10.258, 6.833, 21.262], [7.87, 8.836, 13.957], [1.27, 7.812, 14.631], [0.824, 1.575, 15.135], [5.009, 7.947, 20.972], [3.228, 1.687, 19.168], [0.776, 9.209, 16.023], [3.723, 4.221, 18.482], [5.01, 9.42, 22.361], [8.521, 5.419, 20.776], [3.26, 0.215, 22.732], [8.507, 7.945, 20.974], [4.111, 0.489, 15.938], [0.468, 4.057, 18.655], [1.805, 2.468, 16.599], [6.756, 8.273, 22.788], [5.009, 2.698, 20.969], [6.761, 5.463, 22.731], [5.01, 4.17, 22.359], [1.393, 2.287, 18.482], [3.251, 6.749, 19.105], [10.263, 5.464, 22.736], [3.26, 5.465, 22.734], [3.261, 8.275, 22.786], [8.521, 0.167, 20.776], [1.512, 5.417, 20.777], [10.262, 0.213, 22.734], [8.96, 4.284, 15.714], [9.982, 2.886, 14.752], [8.51, 2.696, 20.974], [8.77, 5.388, 17.607], [2.394, 10.108, 16.555], [7.133, 4.816, 15.38], [1.509, 7.946, 20.975], [10.332, 6.782, 19.161], [8.549, 3.968, 18.91], [3.258, 6.835, 21.261], [6.757, 6.834, 21.262], [1.51, 9.42, 22.361], [5.173, 5.948, 16.65], [5.249, 9.73, 14.909], [10.357, 0.565, 16.641], [5.015, 0.171, 20.776], [10.262, 3.023, 22.783], [8.51, 9.419, 22.361], [6.758, 3.024, 22.785], [1.513, 2.696, 20.972], [1.512, 4.169, 22.361], [8.59, 0.782, 17.584], [3.262, 3.024, 22.785], [10.016, 8.376, 17.181], [4.976, 5.77, 18.592], [6.759, 1.586, 21.26], [0.299, 10.173, 14.268], [7.693, 0.612, 15.825], [8.513, 4.169, 22.36], [5.998, 9.619, 19.07], [6.66, 1.245, 19.089], [4.991, 2.632, 18.615], [10.261, 1.582, 21.259], [5.011, 5.42, 20.775], [8.541, 2.841, 17.281], [5.027, 4.271, 14.379], [4.882, 9.901, 17.652], [6.512, 4.14, 18.873], [8.001, 6.628, 13.101], [0.858, 9.038, 12.733], [6.922, 10.256, 14.296], [1.84, 5.353, 13.912], [2.624, 0.955, 14.271], [7.442, 7.332, 16.376], [7.837, 9.489, 18.273], [10.063, 7.892, 12.541]]}, "structure_after_r2SCAN": {"cell_angstrom": [10.5, 10.5, 28.0], "elements": "O O O O O Si Si O Si Si Si Si O O O O O O Si O O O Si O Si Si O Si Si O O O O O O Si O O O O Si O O O O Si Si Si O O O Si Si Si O O O O O O O Si O O O Si O O Si Si O O Hf O O O Hf Hf O O O O Hf O O Hf O O Hf O Hf O O O Hf O O O O O Hf Hf O O O O O O O Hf O O O O O O O Hf Hf Hf Hf O O O O O Hf O O Hf Hf O O Hf Hf O O Hf Hf O Hf Hf O O Ca O O Ca Nb Nb O O O O O", "tags": "00011101110100101100001110110011101000110001010010101100001001111000111112211211212111211122221112222112222221121112112221112222221211211211122111111111111", "positions_angstrom": [[0.65, 7.372, 8.665], [7.923, 1.244, 8.893], [8.606, 9.774, 5.88], [5.001, 4.81, 9.921], [3.098, 9.62, 10.117], [8.152, 6.396, 9.892], [7.054, 9.508, 6.323], [7.028, 6.022, 11.007], [8.198, 2.806, 9.271], [6.656, 6.422, 15.653], [3.577, 5.791, 7.255], [3.72, 8.547, 11.167], [9.646, 9.429, 8.188], [1.666, 3.479, 5.328], [8.837, 7.85, 10.146], [0.365, 2.667, 7.426], [0.657, 4.096, 11.781], [2.574, 8.294, 12.301], [6.63, 6.561, 7.058], [2.725, 1.775, 6.95], [2.504, 6.864, 6.656], [7.392, 6.573, 8.503], [3.69, 1.845, 13.285], [1.407, 0.395, 11.788], [6.19, 4.54, 10.999], [6.426, 0.661, 8.631], [5.666, 0.517, 10.002], [9.621, 4.186, 11.258], [10.016, 9.482, 6.62], [9.395, 3.806, 5.556], [9.485, 2.868, 10.262], [9.378, 5.366, 10.089], [5.038, 9.24, 11.8], [0.58, 0.2, 6.437], [6.739, 0.599, 12.532], [1.262, 1.297, 7.44], [8.175, 3.65, 7.869], [7.003, 2.709, 5.629], [7.021, 3.403, 10.2], [4.046, 7.202, 10.372], [0.353, 3.848, 6.28], [1.536, 0.612, 8.868], [5.041, 6.431, 7.347], [4.218, 1.29, 11.889], [3.737, 4.37, 6.51], [1.114, 6.326, 14.988], [5.783, 1.675, 5.939], [3.136, 2.977, 5.944], [8.723, 4.504, 12.517], [4.432, 2.27, 5.212], [4.818, 2.14, 14.372], [7.929, 3.869, 6.282], [3.665, 5.651, 10.114], [1.679, 10.371, 10.276], [6.676, 9.743, 7.896], [6.801, 7.912, 6.153], [5.627, 1.62, 7.573], [6.175, 0.134, 5.497], [6.19, 6.695, 14.179], [0.434, 5.36, 6.896], [0.163, 8.031, 6.203], [10.117, 8.416, 9.347], [0.517, 9.201, 10.437], [5.624, 4.162, 12.401], [10.042, 5.944, 15.024], [0.928, 6.899, 7.109], [2.892, 5.455, 8.687], [7.207, 5.324, 6.172], [5.474, 0.299, 11.572], [1.98, 4.477, 12.548], [2.895, 5.168, 11.442], [2.605, 3.09, 13.186], [1.618, 5.784, 18.496], [1.597, 0.204, 20.736], [10.342, 8.31, 22.746], [6.737, 7.227, 19.084], [8.673, 7.57, 18.094], [3.345, 1.621, 21.22], [5.253, 2.067, 16.792], [10.15, 1.681, 19.086], [6.846, 0.251, 22.691], [1.643, 6.242, 16.54], [10.343, 6.869, 21.223], [7.961, 8.844, 13.892], [1.312, 7.919, 14.633], [1.12, 1.67, 14.96], [5.093, 7.984, 20.933], [3.302, 1.726, 19.097], [0.9, 9.303, 16.084], [3.891, 4.285, 18.317], [5.094, 9.457, 22.321], [8.605, 5.456, 20.737], [3.344, 0.252, 22.693], [8.591, 7.982, 20.935], [4.199, 0.623, 15.918], [0.891, 3.951, 18.292], [2.389, 2.248, 16.382], [6.84, 8.31, 22.749], [5.094, 2.735, 20.929], [6.845, 5.5, 22.692], [5.094, 4.207, 22.32], [1.506, 2.09, 18.192], [3.364, 6.768, 19.076], [10.347, 5.501, 22.696], [3.344, 5.502, 22.694], [3.345, 8.312, 22.747], [8.605, 0.204, 20.737], [1.596, 5.454, 20.737], [10.346, 0.25, 22.694], [9.124, 4.34, 15.821], [10.339, 3.094, 14.873], [8.594, 2.733, 20.934], [8.939, 5.338, 17.702], [2.584, 9.991, 16.552], [7.292, 4.848, 15.438], [1.593, 7.982, 20.936], [10.489, 6.848, 19.068], [8.534, 3.839, 18.873], [3.342, 6.872, 21.222], [6.842, 6.871, 21.223], [1.594, 9.457, 22.322], [5.39, 6.139, 16.642], [5.464, 9.91, 14.937], [10.8, 0.853, 16.726], [5.099, 0.208, 20.736], [10.346, 3.06, 22.744], [8.594, 9.456, 22.322], [6.842, 3.061, 22.746], [1.597, 2.732, 20.932], [1.596, 4.206, 22.321], [8.895, 0.638, 17.565], [3.346, 3.06, 22.746], [9.989, 8.958, 17.386], [5.108, 5.81, 18.551], [6.843, 1.623, 21.221], [0.376, 10.278, 14.353], [8.104, 0.559, 15.769], [8.598, 4.206, 22.321], [6.029, 9.706, 19.054], [6.727, 1.315, 19.116], [5.077, 2.654, 18.551], [10.346, 1.619, 21.22], [5.095, 5.457, 20.735], [8.644, 2.783, 17.24], [5.232, 4.373, 14.431], [4.951, 10.043, 17.636], [6.571, 4.162, 18.832], [8.176, 6.661, 13.04], [0.928, 9.124, 12.78], [7.133, 10.318, 14.282], [1.906, 5.424, 13.888], [2.833, 0.729, 14.136], [7.762, 7.352, 16.384], [7.828, 9.515, 18.295], [10.131, 7.99, 12.572]]}, "run_times": ["melt and quench of 2 cells with the learned potential PET-MAD, 64 runs (155 atoms): 2,238 to 5,243 s each on 4 vCPUs (AMD EPYC, Intel Xeon).", "r²SCAN relaxation, 128 runs (155 atoms): 98 to 640 s each on 16 vCPUs (AMD EPYC, Intel Xeon).", "HSE06 single point, 4 runs (155 atoms): 400 to 647 s each on 16 vCPUs (AMD EPYC)."]}